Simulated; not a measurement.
{"material": "amorphous Hf₆₈Lu₃₂ oxide", "family": "amorphous high-κ oxides", "design": {"base": "Hf", "second": "Lu", "second_percent": 32, "third": null, "third_percent": 0, "fourth": null, "fourth_percent": 0, "nitrogen": 0}, "nominal_atomic_percent": {"Hf": 23.94, "Lu": 11.27, "O": 64.79}, "method": "One cell of this glass, which learned potentials quenched from the melt and DFT then relaxed. One cell's values scatter about the glass's. Springs kept the hot anions from pairing. So fast a quench leaves more disorder than a real glass has, and the composition may really crystallise or unmix. VASP then calculated the cells in r²SCAN+rVV10 at one k-point, without spin. A cell counts as relaxed if no force is over 0.15 eV/Å. A learned potential proposes how the ions follow a strain or a field, and directions in which it slides are pinned. That can leave one cell's modulus a fifth too high. The moduli are Voigt's averages, an upper bound. Neighbours are counted within 1.32 times the cation's usual distance to its three nearest anions, and their means are over the cations. The mean bond length averages each kind of bond's median. The formation energy is from the elements' crystals and molecules, whose runs had their own cutoff and k-meshes, with no correction. The electrons' responses are plain r²SCAN's. The spectrum is of independent electrons on a finer mesh, with the empty bands raised by HSE06's shift. Tauc's line is fitted where α is 30,000 to 200,000 per cm, and no gap is given where it ends well below the cells' lowest transitions. The index is at 633 nm, from ε∞ in a finite field, with that spectrum's dispersion.", "check_against_measurements": {"summary": "Against measurements on dense films and bulk glasses of oxides and oxynitrides, this method's mean error, and its root-mean-square error in a change, were: density 1% low and 5% (45 cases); Young's modulus 18% low and 21% (29 cases); index 1% high and 3% (34 cases); dielectric constant κ 3% low and 37% (76 cases); Tauc gap 13% low and 23% (31 cases, and 1 with no value). Over amorphous materials of all sorts, they were 1% high and 2% for 50 bond lengths, and 1% high and 13% for 53 coordination numbers. No formation energy or thermal conductivity was compared.", "properties": {"density": {"bar": "met", "least_change_taken_as_resolved": "12%"}, "Young's modulus": {"bar": "missed, with an error in a change of 21% (23% among films), against a bar of 11% and 64% for predicting no change", "least_change_taken_as_resolved": "26%"}, "refractive index": {"bar": "missed, with an error in a change of 4.1% among films, against a bar of 3.5% and 19% for predicting no change", "least_change_taken_as_resolved": "7%"}, "dielectric constant κ": {"bar": "missed, with an error in a change of 37% (45% among films), against a bar of 15% and 90% for predicting no change", "least_change_taken_as_resolved": "57%"}, "Tauc gap": {"bar": "missed, with an error in a change of 23%, against a bar of 9% and 39% for predicting no change", "least_change_taken_as_resolved": "26%"}, "mean bond length": {"bar": "missed, with an error in a change of 2.7% among films, against a bar of 2% and 22% for predicting no change", "least_change_taken_as_resolved": "4%"}, "mean coordination number": {"bar": "missed, with an error in a change of 13% (15% among films), against a bar of 10% and 69% for predicting no change", "least_change_taken_as_resolved": "17%"}}}, "atoms_in_the_cell": {"Hf": 24, "Lu": 12, "O": 66}, "density_g_per_cm3": 9.353, "youngs_modulus_gpa": 132.585, "mean_coordination": 6.222, "mean_bond_length_angstrom": 2.146, "formation_energy_ev_per_atom": -3.746, "static_dielectric_constant": 17.117, "refractive_index": 2.05, "tauc_gap_ev": 5.315, "bulk_modulus_gpa": 109.634, "shear_modulus_gpa": 51.056, "electronic_dielectric_constant": 4.084, "hse06_gap_between_levels_at_gamma_ev": 5.12, "failures": [], "structure_from_the_learned_potential": {"cubic_cell_side_angstrom": 11.017, "positions_angstrom": {"Hf": [[3.99, 1.545, 2.242], [6.044, 1.603, 10.761], [6.358, 4.283, 2.331], [11.005, 8.579, 1.387], [7.001, 1.256, 7.525], [9.573, 3.158, 8.22], [3.874, 4.57, 4.546], [9.224, 6.475, 10.034], [2.996, 1.989, 9.509], [9.375, 3.713, 1.271], [3.973, 1.22, 5.713], [0.521, 5.096, 3.285], [6.398, 6.545, 5.778], [7.851, 1.111, 2.194], [4.005, 4.56, 0.127], [6.629, 4.623, 9.092], [9.676, 6.028, 6.328], [9.157, 9.049, 7.459], [1.025, 7.937, 8.698], [5.305, 9.629, 8.205], [2.181, 10.297, 3.79], [5.6, 7.346, 0.036], [0.27, 1.993, 3.134], [9.501, 10.316, 4.175]], "Lu": [[3.517, 8.288, 5.981], [8.079, 9.388, 11.008], [8.321, 3.171, 4.836], [10.597, 0.852, 10.516], [1.406, 3.046, 6.626], [0.934, 10.976, 6.938], [2.821, 9.945, 10.907], [3.716, 5.407, 7.754], [2.814, 7.23, 2.084], [5.564, 9.332, 2.968], [8.252, 7.261, 2.767], [0.965, 4.595, 10.61]], "O": [[7.01, 2.586, 3.312], [3.373, 3.788, 6.281], [6.826, 8.251, 1.443], [6.19, 8.844, 9.88], [4.059, 0.919, 0.014], [7.225, 6.036, 10.458], [9.864, 1.666, 1.494], [1.755, 9.459, 5.575], [0.028, 1.77, 7.844], [9.253, 1.315, 3.936], [7.45, 2.992, 0.807], [4.462, 10.405, 6.413], [9.849, 8.624, 3.17], [10.417, 6.145, 4.545], [8.068, 5.222, 2.171], [0.222, 10.909, 3.473], [6.583, 7.749, 4.129], [9.79, 3.707, 3.324], [2.049, 1.15, 2.349], [5.844, 0.637, 1.706], [10.04, 5.263, 0.345], [5.805, 4.966, 4.13], [4.229, 8.535, 0.969], [2.55, 5.859, 0.317], [2.858, 1.402, 7.531], [0.532, 3.694, 1.71], [1.92, 1.061, 5.199], [2.239, 3.896, 8.705], [4.083, 2.635, 3.937], [2.486, 7.136, 7.611], [9.932, 10.338, 6.084], [7.452, 10.309, 7.543], [1.059, 3.428, 4.442], [8.177, 7.556, 6.476], [0.03, 9.758, 8.436], [10.631, 7.589, 7.181], [7.767, 0.501, 0.053], [0.156, 6.275, 9.369], [5.822, 1.916, 6.154], [9.255, 7.638, 0.763], [1.616, 0.67, 10.129], [5.48, 7.998, 7.049], [5.021, 3.26, 9.721], [0.688, 6.778, 2.113], [8.649, 5.085, 8.504], [4.798, 5.846, 9.706], [7.665, 10.368, 3.178], [5.091, 5.777, 1.449], [4.13, 0.066, 3.733], [10.195, 2.98, 10.161], [7.493, 2.678, 8.986], [8.866, 8.347, 9.317], [2.562, 5.492, 3.403], [10.63, 4.3, 6.915], [1.221, 8.484, 10.666], [2.575, 3.161, 0.099], [4.237, 6.243, 5.691], [5.932, 5.138, 7.386], [8.607, 2.183, 6.709], [3.63, 8.516, 3.795], [5.648, 0.639, 8.963], [4.931, 3.155, 1.355], [7.992, 5.169, 5.557], [3.46, 9.423, 8.958], [1.835, 9.317, 2.014], [10.056, 10.143, 0.538]]}}, "structure_relaxed_by_dft": {"cubic_cell_side_angstrom": 10.972, "positions_angstrom": {"Hf": [[3.983, 1.51, 2.174], [6.046, 1.608, 10.698], [6.319, 4.253, 2.287], [10.962, 8.588, 1.446], [6.941, 1.28, 7.456], [9.512, 3.167, 8.183], [3.889, 4.537, 4.52], [9.189, 6.464, 10.033], [3.041, 1.957, 9.445], [9.329, 3.69, 1.251], [3.97, 1.274, 5.637], [0.501, 5.072, 3.272], [6.394, 6.526, 5.788], [7.856, 1.069, 2.161], [3.968, 4.534, 0.113], [6.61, 4.615, 9.08], [9.657, 6.043, 6.328], [9.116, 9.058, 7.467], [1.027, 7.904, 8.682], [5.25, 9.627, 8.171], [2.18, 10.262, 3.802], [5.577, 7.315, 0.048], [0.265, 1.979, 3.1], [9.484, 10.292, 4.211]], "Lu": [[3.498, 8.236, 5.979], [8.027, 9.348, 0.032], [8.195, 3.176, 4.803], [10.523, 0.788, 10.326], [1.383, 3.016, 6.584], [1.029, 10.909, 7.031], [2.783, 9.899, 10.877], [3.715, 5.326, 7.72], [2.804, 7.187, 2.084], [5.555, 9.282, 2.947], [8.279, 7.19, 2.826], [0.947, 4.531, 10.538]], "O": [[6.97, 2.536, 3.216], [3.423, 3.655, 6.228], [6.804, 8.163, 1.456], [6.115, 8.847, 9.858], [4.047, 0.873, 0.014], [7.197, 6.024, 10.453], [9.82, 1.655, 1.473], [1.733, 9.41, 5.586], [0.003, 1.75, 7.851], [9.207, 1.318, 3.924], [7.408, 3.014, 0.737], [4.457, 10.398, 6.36], [9.843, 8.593, 3.23], [10.319, 6.143, 4.509], [8.026, 5.183, 2.151], [0.223, 10.851, 3.443], [6.558, 7.695, 4.125], [9.728, 3.703, 3.304], [2.042, 1.141, 2.343], [5.866, 0.594, 1.648], [10.021, 5.261, 0.381], [5.839, 4.875, 4.131], [4.222, 8.517, 0.979], [2.51, 5.831, 0.308], [2.84, 1.377, 7.482], [0.539, 3.676, 1.705], [1.91, 1.05, 5.169], [2.244, 3.863, 8.657], [4.066, 2.636, 3.845], [2.466, 7.049, 7.591], [9.929, 10.341, 6.115], [7.398, 10.294, 7.541], [1.032, 3.41, 4.434], [8.152, 7.556, 6.478], [10.932, 9.772, 8.521], [10.612, 7.632, 7.15], [7.775, 0.521, 10.929], [0.141, 6.242, 9.304], [5.855, 1.938, 6.004], [9.239, 7.616, 0.802], [1.622, 0.651, 10.023], [5.458, 7.974, 7.054], [4.979, 3.256, 9.65], [0.678, 6.772, 2.142], [8.61, 5.087, 8.487], [4.783, 5.831, 9.668], [7.663, 10.292, 3.156], [5.019, 5.742, 1.465], [4.135, 0.081, 3.697], [10.14, 2.979, 10.124], [7.445, 2.667, 8.938], [8.79, 8.312, 9.302], [2.544, 5.459, 3.42], [10.601, 4.311, 6.906], [1.185, 8.435, 10.648], [2.57, 3.104, 0.094], [4.233, 6.192, 5.676], [5.932, 5.101, 7.36], [8.565, 2.19, 6.673], [3.608, 8.489, 3.8], [5.525, 0.706, 8.865], [4.937, 3.099, 1.277], [7.983, 5.182, 5.567], [3.344, 9.39, 8.849], [1.855, 9.308, 2.004], [10.002, 10.131, 0.584]]}}, "run_times": ["melt and quench on the learned potential PET-MAD-S 1.6 (with VASP's single points, to correct its pressure), 6 runs (97 to 102 atoms): 8,236 to 9,301 s each on 4 vCPUs (AMD EPYC).", "r²SCAN+rVV10 relaxation in VASP, 6 runs (97 to 102 atoms): 754 to 9,015 s each on 16 vCPUs (AMD EPYC, Intel Xeon).", "r²SCAN response to a field in VASP, 4 runs (97 to 102 atoms): 1,697 to 3,813 s each on 16 vCPUs (AMD EPYC, Intel Xeon).", "r²SCAN+rVV10 force constants in VASP, 4 runs (97 to 102 atoms): 788 to 3,434 s each on 16 vCPUs (AMD EPYC, Intel Xeon).", "r²SCAN+rVV10 elastic constants in VASP, 5 runs (97 to 102 atoms): 1,437 to 2,982 s each on 16 vCPUs (AMD EPYC).", "HSE06 levels in VASP, 4 runs (97 to 102 atoms): 274 to 1,136 s each on 16 vCPUs (AMD EPYC, Intel Xeon).", "r²SCAN optical spectrum in VASP, 4 runs (97 to 102 atoms): 739 to 1,402 s each on 16 vCPUs (AMD EPYC, Intel Xeon).", "r²SCAN+rVV10 elastic constants in VASP, with no result: 3,136 s on 16 vCPUs (AMD EPYC)."]}